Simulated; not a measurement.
{"formula": "Mn2ZnAs2", "space_group": "P-3m1", "property": "relaxed structure and ground state", "method": {"name": "LDA", "program": "dft", "in_general": "The crystal is relaxed with density functional theory in a plane-wave PAW code, using LDA, the local density approximation, with spin. DFT starts from a learned potential's guess (PET-MAD or PET-OMat) where that lies near the starting structure, and from the starting structure too where the guess goes far. A few collinear magnetic orders are tried wherever a moment survives, and the relaxation keeps the starting symmetry unless such an order lowers it. All this is at 0 K, for perfectly ordered crystals, without zero-point energy, spin–orbit coupling, a Hubbard U or long-range dispersion forces.", "caveats": ["Its PAW files were made for PBE, and in tests two programs' LDA formation energies typically differed by 0.01 eV per atom, and by 0.02 in oxides.", "This follows a structure of 1991, with all the Zn in octahedra. The real crystal may have Zn and Mn mixed."]}, "caution": "Some of these results are doubtful; see the notes after them.", "structure": {"cell": {"a": 3.525, "c": 6.937}, "sites": [["Mn", "2d", "1/3", "2/3", 0.4282], ["Zn", "1a", 0, 0, 0], ["As", "2d", "1/3", "2/3", 0.7647]], "relaxed_in": "LDA", "starting_structure": "a calculated one from the Materials Project", "before_relaxation": {"space_group": "P-3m1", "cell": {"a": 3.958, "c": 6.418}, "sites": [["Mn", "2d", "1/3", "2/3", 0.3775], ["Zn", "1a", 0, 0, 0], ["As", "2d", "1/3", "2/3", 0.7563]]}}, "values": {"volume_Å3_per_atom": 14.93, "density_g_per_cm3": 7.23, "formation_energy_eV_per_atom": 0.16, "band_gap_eV": 0.0, "magnetic_order": "antiferromagnetic", "net_spin_moment_μB_per_formula_unit": 0.0, "largest_atomic_spin_moment_μB": 0.4}, "notes_on_the_results": {"notes": ["Relaxed Mn₂ZnAs₂: space group P-3m1, 5 atoms in the primitive cell, 14.93 Å³ per atom, 7.23 g/cm³", "Neighbours: Mn has 3 Mn at 2.27 Å and 4 As (1 at 2.33 and 3 at 2.44 Å) [MnAs₄, with angles of 93 and 123°]. Zn has 6 As at 2.61 Å [ZnAs₆ octahedron, angles 85 to 95°]. As has 4 Mn (1 at 2.33 and 3 at 2.44 Å) and 3 Zn at 2.61 Å. The shortest Zn–Zn distance is 3.52 Å and Mn–Zn 3.60 Å.", "DFT ends in this structure from a learned potential's guess, which lay near the starting structure.", "Formation energy: 0.160 eV per atom, from α-Mn (space group I-43m), hcp Zn (space group P6_3/mmc) and grey As (space group R-3m).", "Magnetism: antiferromagnetic, with no net moment. Spins are opposed in all of the Mn–Mn pairs at 2.27 Å. The spins form alternating (101) layers, 1.5 Å apart. The moments within atomic spheres, whose radii are about 0.4 of each atom's shortest bond and so grow with it, are Mn ±0.40 μB. DFT often gives a metal weak moments that the real one lacks, so these may not be real.", "This is the lowest state found from 25 collinear starts. With each relaxed and with the full k-points, this state lies 93 meV per Mn below parallel spins.", "This order's structure is far from that of the state with which it's compared, and no relaxation from it ended with parallel spins, so their difference isn't counted as a coupling.", "Band gap (LDA): none, so it is a metal. The density of states at the Fermi level, averaged over about 0.1 eV, is 0.77 per eV per atom."]}, "run_times": {"this_calculation": ["The learned potential PET-OMat, first guess at the structure, which DFT may not use (5 atoms): 8 s on 4 vCPUs (AMD EPYC).", "LDA single point, 37 runs: from 3 s (5 atoms, 144 k-points, spin-polarised) to 25 s (10 atoms, 288 k-points, spin-polarised, light settings) on 4 vCPUs, summing to 6.1 min.", "LDA relaxation, 10 runs: from 10 s (5 atoms, 576 k-points, 5 steps) to 69 s (5 atoms, 576 k-points, spin-polarised, 12 steps) on 4 vCPUs (Intel Xeon), summing to 4.6 min.", "LDA relaxation, 7 runs (spin-polarised): from 8 s (10 atoms, 225 k-points, 14 steps) to 22 s (10 atoms, 300 k-points, 6 steps) on 16 vCPUs, summing to 1.8 min.", "LDA single point with band energies (5 atoms, 1,344 k-points, bands at 323 k-points, spin-polarised): 59 s on 4 vCPUs (Intel Xeon).", "Together these used 76 vCPU-minutes."]}}